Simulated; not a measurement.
{"formula": "La3Mn2N6", "space_group": "I4/mmm", "property": "magnetic moments under pressure", "method": {"name": "r²SCAN, from cells of slightly less and more volume with the shape and atoms relaxed, at 0 K", "program": "dft", "known_error": "In our tests of r²SCAN on three strongly magnetic metals, the net moment's fall with pressure was within 12% of the measured one in two of them, but three times too small in YFe₂, and in 29 crystals whose d ln m/d ln V was 1 or more, another meta-GGA found no magnetic order in half, and typically differed by a factor of two in the rest."}, "notes": ["The remaining notes are on the crystal's structure and ground state.", "r²SCAN can give a metal moments that are too large, or that the real one lacks, and can choose the wrong order."], "structure": {"cell": {"a": 3.858, "c": 20.177}, "sites": [["La", "2a", 0, 0, 0], ["La", "4e", 0, 0, 0.1798], ["Mn", "4e", 0, 0, 0.3951], ["N", "4e", 0, 0, 0.3054], ["N", "8g", 0, 0.5, 0.0868]], "relaxed_in": "r²SCAN", "starting_structure": "a calculated one from the Alexandria database"}, "values": {"log_moment_slope_with_log_volume": 0.55, "hydrostatic_bulk_modulus_GPa": 159}, "ground_state": {"method": "r²SCAN", "program": "dft", "energy_above_hull_meV_per_atom": 36, "magnetic_order": "antiferromagnetic"}, "notes_on_the_results": {"notes": ["With 2% less and more volume (steps of 0.02 in ln V), and the shape and atoms relaxed, in the same magnetic order, the pressure changes by +3.31 and −3.06 GPa, which is a bulk modulus of 159 GPa. Each 1% of volume changes a by 0.32% and c by 0.37%.", "The integral of the spin density's size, which is 0.57 μB per atom, changes by −1.04% when squeezed and by +1.17% when stretched, so d ln m/d ln V is 0.55."]}, "run_times": {"this_property": ["r²SCAN relaxation in a fixed cell, 5 runs (11 atoms, 675 k-points, spin-polarised): from 15 s (2 steps) to 37 s (5 steps) on 16 vCPUs, summing to 2.1 min."]}}